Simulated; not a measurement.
{"formula": "Al2O3", "space_group": "Pm", "property": "refractive index and optical absorption", "method": {"name": "r²SCAN by independent particles, moved to HSE06's gap, without excitons, local fields, phonons or spin–orbit coupling", "program": "dft", "known_error": "In our tests on 54 crystals with direct gaps over 1.2 eV, it missed the refractive index measured below the gap by 3% on average, while Abbe numbers were about a quarter too high, and absorption near the edge was often only half the measured."}, "notes": ["The onsets share the error of HSE06's gap. In our tests on 19 crystals other than halides to which it gave over 6 eV, HSE06 missed the measured gap, mostly an edge of absorption, by 0.65 eV on average, and was usually too narrow.", "The remaining notes are on the crystal's structure and ground state.", "The gap in r²SCAN is typically 20 to 30% too narrow, by our tests."], "structure": {"cell": {"a": 7.203, "b": 3.043, "c": 7.588, "beta": 90.66}, "sites": [["Al", "1a", 0, 0, 0], ["Al", "1a", 0.0011, 0, 0.3859], ["Al", "1a", 0.3799, 0, 0.1026], ["Al", "1a", 0.4267, 0, 0.5447], ["Al", "1b", 0.2023, 0.5, 0.7536], ["Al", "1b", 0.6871, 0.5, 0.2425], ["O", "1a", 0.1555, 0, 0.2026], ["O", "1a", 0.1674, 0, 0.5714], ["O", "1a", 0.2551, 0, 0.8905], ["O", "1a", 0.5385, 0, 0.345], ["O", "1a", 0.8093, 0, 0.1482], ["O", "1b", 0.4433, 0.5, 0.6536], ["O", "1b", 0.4964, 0.5, 0.0806], ["O", "1b", 0.8783, 0.5, 0.416], ["O", "1b", 0.9797, 0.5, 0.8769]], "relaxed_in": "r²SCAN", "starting_structure": "a calculated one from the Alexandria database"}, "values": {"refractive_index_at_long_wavelengths": 1.6, "electronic_permittivity": 2.57, "refractive_index_at_589_nm": 1.61, "refractive_index_at_589_nm_by_polarisation": {"at 37° from a": 1.6, "at 36° from c": 1.62, "along b": 1.62}, "birefringence_at_long_wavelengths": 0.018, "birefringence_at_589_nm": 0.018, "abbe_number": 75, "onset_of_direct_absorption_at_1_per_μm_eV": 6.74, "onset_above_band_gap_eV": 0.47, "onset_of_direct_absorption_at_10_per_μm_eV": 7.65, "direct_absorption_at_589_nm_per_μm": 0, "efficiency_of_an_ideal_solar_cell_0.5_μm_thick_by_direct_absorption_percent": 0.0}, "measured": ["Measured on Al2O3 (amorphous): electronic permittivity 3.2.", "Measured on Al2O3 (phase not stated): electronic permittivity 3.1 (square of refractive index).", "Measured on Al2O3 (phase not stated): electronic permittivity 3.1.", "Measured on Al2O3 (phase not stated): refractive index 1.76 (at 760 nm).", "Measured on Al2O3 (R-3c): refractive index 1.75 (in the basal plane, Mueller matrix ellipsometry).", "Measured on Al2O3 (sapphire, R-3c): refractive index 1.76 (single crystal, at 1000 nm, in the basal plane).", "Measured on Al2O3 (ruby, R-3c): refractive index 1.77 (ruby).", "Measured on Al2O3 (phase not stated): refractive index 1.768 (in the basal plane, within 550-650 nm).", "Measured on Al2O3 (corundum, R-3c): size of the birefringence 0.008 (single crystal, visible).", "Measured on Al2O3 (corundum, R-3c): size of the birefringence 0.008 (ruby and sapphire varieties)."], "ground_state": {"method": "r²SCAN", "program": "dft", "energy_above_hull_meV_per_atom": 114, "magnetic_order": "none"}, "notes_on_the_results": {"notes": ["Every transition is moved up by 1.05 eV, which makes the least direct gap 6.33 eV, as in HSE06. The band gap in HSE06 is 6.27 eV, and without phonons nothing is absorbed between the two.", "The transition across r²SCAN's least direct gap, at Γ, is weak: its Kane energy 2|p|²/m is 0.33 eV, as a mean over polarisations. The first transition at that point whose mean Kane energy is 1 eV or more lies 0.39 eV higher.", "Direct absorption that is under 1 per μm, but can still matter in a thick piece, begins at the least direct gap of 6.33 eV.", "Some polarisation reaches 1 per μm at 6.69 eV, and at 7.12 eV all of them do, a spread of 0.44 eV. The first polarisation lies at 33° from c and the last along b, 90° apart.", "The remaining notes are on the crystal's structure and ground state.", "The crystal lies 114 meV per atom above another structure of this formula, a measured one (COD 2300448) in space group R-3c."]}, "run_times": {"this_property": ["HSE06 single point with band energies (15 atoms, 36 k-points, bands at 3 k-points): 19 s on 16 vCPUs (Intel Xeon).", "r²SCAN single point with independent-particle optics (15 atoms, 108 k-points, 76 bands, k·p interpolation between the k-points): 71 s on 4 vCPUs (Intel Xeon).", "r²SCAN single point with independent-particle optics (15 atoms, 108 k-points, 1 k-point for the optics, 27 empty bands): 35 s on 4 vCPUs (Intel Xeon).", "Together these used 12 vCPU-minutes."]}}